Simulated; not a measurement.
{"formula": "Co5Ni4Rh", "space_group": "P1", "property": "magnetic ground state among collinear orders", "method": {"name": "r²SCAN", "program": "dft", "known_error": "On metals of V to Ni other than oxides and halides in our tests, it told rightly whether a magnet has a net moment or is an antiferromagnet in 82 of 96, made strong magnets' net moments 14% too large on average, and gave moments to 13 of 22 that have no magnetic order. Its competing phases and elements may have used any of our builds. Put on one zero, their energies agreed within 0.13 meV per atom in nine of ten, but about one magnetic run in fifty ended in another state."}, "notes": ["The moments are spins alone, and a site's is that within a sphere whose radius is about 0.4 of its atom's shortest bond.", "A label such as Co1 counts that element's sites, in the structure's order.", "Moments that are too large can reverse the polarisation's sign, as they do in iron.", "r²SCAN puts the magnetic metals Cr, Fe and Co too low in energy beside many of their compounds, so one that has been made can seem unstable, most of all where that element is among its competing phases.", "In our tests r²SCAN made most magnetic metals' net moments too large, a few by over half. A weak moment can be several times too large, and even a large one may not be real."], "caution": "Some of these results are doubtful; see the notes after them.", "structure": {"cell": {"a": 4.318, "b": 4.998, "c": 5.608, "alpha": 77.06, "beta": 74.88, "gamma": 73.16}, "sites": [["Co", "1a", 0, 0, 0], ["Co", "1a", 0.0141, 0.4858, 0.9978], ["Co", "1a", 0.2096, 0.29, 0.6105], ["Co", "1a", 0.413, 0.0936, 0.2024], ["Co", "1a", 0.6118, 0.3932, 0.7962], ["Ni", "1a", 0.2114, 0.7957, 0.611], ["Ni", "1a", 0.6105, 0.899, 0.8012], ["Ni", "1a", 0.8081, 0.6964, 0.4095], ["Ni", "1a", 0.8179, 0.1886, 0.4048], ["Rh", "1a", 0.4101, 0.5941, 0.2033]], "relaxed_in": "r²SCAN", "starting_structure": "a calculated one from the Alexandria database"}, "values": {"magnetic_order": "ferromagnetic", "kind_of_order_is_decided_in_this_method": true, "net_moment_μB_per_formula_unit": 13.16, "magnetisation_T": 1.39, "site_moments_μB": {"Co1": 2.02, "Co2": 2.02, "Co3": 2.01, "Co4": 2.02, "Co5": 2.02, "Ni1": 0.8, "Ni2": 0.78, "Ni3": 0.8, "Ni4": 0.8, "Rh": 0.81}, "spin_polarisation_at_fermi_level_percent": -70, "list_of_orders": [{"order": "parallel spins", "energy_meV_per_magnetic_atom": 0}, {"order": "spins opposed in none of the Co2–Co3 pairs at 2.43 Å, none of the Co1–Co4 pairs at 2.44 Å, none of the Co5–Ni1 pairs at 2.47 Å and all of the Co4–Ni1 pairs at 2.53 Å (0.7 μB on only half of the Ni and 0.5 μB on Rh)", "energy_meV_per_magnetic_atom": 75}, {"order": "spins opposed in none of the Co2–Co3 pairs at 2.43 Å, all of the Co1–Co4 pairs at 2.44 Å, none of the Co5–Ni3 pairs at 2.46 Å, none of the Co5–Ni1 pairs at 2.47 Å, none of the Ni2–Ni4 pairs at 2.47 Å and all of the Co4–Ni1 pairs at 2.53 Å (0.6 μB on Rh)", "energy_meV_per_magnetic_atom": 83}, {"order": "spins opposed in all of the Co2–Co3 pairs at 2.43 Å, none of the Co1–Co4 pairs at 2.44 Å, none of the Co5–Ni3 pairs at 2.46 Å, none of the Co5–Ni1 pairs at 2.47 Å, none of the Ni2–Ni4 pairs at 2.47 Å and none of the Co4–Ni1 pairs at 2.53 Å (0.6 μB on Rh)", "energy_meV_per_magnetic_atom": 88}]}, "ground_state": {"method": "r²SCAN", "program": "dft", "energy_above_hull_meV_per_atom": 41}, "notes_on_the_results": {"notes": ["By their coarse meshes of k-points, the list's energies can be several meV off.", "The polarisation is averaged over about 0.1 eV, and is negative since it favours the minority spin.", "This is the lowest state found from 59 collinear starts. The list's distances and energies, per Co or Ni atom, are from rougher runs with fewer k-points, on the structure relaxed from parallel spins. With the two compared states relaxed and with the full k-points, the best other state (spins opposed in none of the Co2–Co3 pairs at 2.43 Å, none of Co1–Co4 at 2.44 Å, none of Co5–Ni1 at 2.47 Å, all of Ni2–Ni4 at 2.47 Å and all of Co4–Ni1 at 2.53 Å) lies 70 meV per Co or Ni atom higher. The list leaves out further states, from +83 up.", "The ground state leaves out spin–orbit coupling, which is strong on Rh, and can change or remove the moments, and with them the order and any gap."]}}